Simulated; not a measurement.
{"formula": "BaBi2S4", "space_group": "Cmcm", "property": "orbital make-up of the electronic states", "method": {"name": "r²SCAN+rVV10, with Löwdin's projections of the states", "program": "our DFT code", "known_error": "In our tests on 61 crystals, our DFT code and VASP agreed within 0.05 eV on a centre and 1 point on a share nine times in ten, but another choice of orbitals often changes a share by 10 to 60% of itself, and typically moves a centre by 0.1 eV, or by 0.3 for an early metal's d and 0.7 for a metal's p."}, "notes": ["Our DFT code projects the states on free atoms' orbitals, made orthogonal by Löwdin's method, and our own script averages over energy, so counts and shares are approximate.", "A shell's centre is the mean energy of the middle 80% of its filled states, over all its element's atoms, and its marks are the means around their 10% and 90% points. Its count includes its share of the bonds, so a formally empty shell has one too.", "Energies are from the valence-band top, and states are counted down to −17 eV. A shell may have gaps between its marks, so its centre is a mean and needn't be a level. Weight in a distant band can pull a mark far out, and the centre too.", "The shares of the highest filled and the lowest empty state are means over any states that are degenerate with them. Those within 0.3 eV can differ, since a flatter band nearby can outweigh that state.", "The rest of the states lies in shells that aren't named, such as most elements' outer s, or in no orbital, as between the atoms. Most metals' empty p shells aren't projected on, so their neighbours' counts and shares take in part of that weight.", "The empty d shell of Ba is projected on for the shares, and not for the counts.", "The d shell of Ba is wide enough to take in part of the neighbours' states, so its weight in the filled states can be too high.", "These states are calculated without spin–orbit coupling, which would split Ba 5p and Bi 6p, and could mix or swap the make-up of the band edges.", "The remaining notes are on the crystal's structure and ground state.", "The ground state's two gaps alone don't show whether spin–orbit coupling has inverted the bands.", "Without spin–orbit coupling, the gap in r²SCAN+rVV10 of a compound of Pb, Bi or Po can be far wider than the real one, as it is in PbTe and Bi₂Te₃.", "With spin–orbit coupling a gap in r²SCAN+rVV10 is usually too narrow, unless the bands are inverted, so it needn't be nearer the real one than the gap without."], "caution": "The crystal's structure or ground state is in some doubt; see the notes after the results.", "values": {"filled_shells": {"Ba 5p": {"electrons_per_atom": 6.0, "centre_eV": -12.22, "lower_mark_eV": -13.1, "upper_mark_eV": -11.3}, "Bi 6s": {"electrons_per_atom": 2.0, "centre_eV": -9.91, "lower_mark_eV": -13.4, "upper_mark_eV": -2.7}, "Bi 6p": {"electrons_per_atom": 2.1, "centre_eV": null, "lower_mark_eV": null, "upper_mark_eV": -2.1}, "S 3p": {"electrons_per_atom": 4.9, "centre_eV": -1.99, "lower_mark_eV": -4.5, "upper_mark_eV": -0.6}}, "shares_within_0.3_eV_of_the_valence_band_top_percent": {"S 3p": 78, "Bi 6s": 15, "Ba 5d": 3, "Bi 6p": 2, "the rest": 2}, "shares_within_0.3_eV_of_the_conduction_band_bottom_percent": {"Bi 6p": 64, "S 3p": 13, "Ba 5d": 4, "Bi 6s": 1, "the rest": 18}, "shares_of_the_highest_filled_state_percent": {"S 3p": 80, "Bi 6s": 16, "Bi 6p": 1, "the rest": 3}, "shares_of_the_lowest_empty_state_percent": {"Bi 6p": 72, "S 3p": 7, "Bi 6s": 2, "the rest": 19}}, "structure": {"cell": {"a": 4.101, "b": 13.447, "c": 13.808}, "sites": [["Ba", "4c", 0, 0.112, 0.25], ["Bi", "8f", 0, 0.3659, 0.0696], ["S", "4a", 0, 0, 0], ["S", "4c", 0, 0.4428, 0.25], ["S", "8f", 0, 0.2674, 0.6142]], "relaxed_in": "r²SCAN+rVV10", "starting_structure": "a calculated one from the Alexandria database"}, "ground_state": {"method": "r²SCAN+rVV10", "program": "our DFT code", "energy_above_hull_meV_per_atom": 32, "magnetic_order": "none"}, "notes_on_the_results": {"notes": ["Part of Bi 6p lies far down, among the s bands, which pull its lower mark down to −12.1 eV, and can pull its centre too, which comes out at −4.36 eV, so neither is given as a value.", "The highest energy at which Ba 5p holds most of the states is −11.99 eV, with no empty range between that and the next filled states.", "The remaining notes are on the crystal's structure and ground state.", "The crystal lies 32 meV per atom above another structure of this formula, one from the Materials Project in space group P-6."]}, "run_times": {"this_property": ["Our DFT code, r²SCAN+rVV10 single point with density of states, 2 runs (14 atoms, 147 k-points, 784-point k-mesh for the density of states): 39 to 50 s each on 16 vCPUs (AMD EPYC).", "Of these, the runs added for the analysis of the shells (methods run: r²SCAN+rVV10) used 10 vCPU-minutes.", "Of these, the runs added for the analysis of the band edges (methods run: r²SCAN+rVV10) used 13 vCPU-minutes.", "A calculation may also rest on runs that weren't added for it."]}}